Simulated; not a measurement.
{"formula": "Y3Cu2CmO8", "space_group": "P4mm", "property": "orbital make-up of the electronic states", "method": {"name": "r²SCAN+U (U = 3 eV on Cu), with Löwdin's projections of the states", "program": "our DFT code", "known_error": "In our tests on eleven compounds of Cr to Ni, VASP's U, which acts on other orbitals than our DFT code's, gave the d states 1 to 9 points more of the valence edge, in one made the lowest empty state another band's, and moved the d states' centre up by up to 0.4 eV and the anion's p down by up to 0.6 in the five where those were compared, while another choice of orbitals often changes a share by 10 to 60% of itself."}, "notes": ["Our DFT code projects the states on free atoms' orbitals, made orthogonal by Löwdin's method, and our own script averages over energy, so counts and shares are approximate.", "A shell's centre is the mean energy of the middle 80% of its filled states, over all its element's atoms, and its marks are the means around their 10% and 90% points. Its count includes its share of the bonds, so a formally empty shell has one too.", "What a shell has below the lowest energy that is counted, as in the 2s bands of N, O and F, is left out, so its count can be short.", "Energies are from the valence-band top, and states are counted down to −12 eV. A shell may have gaps between its marks, so its centre is a mean and needn't be a level. Weight in a distant band can pull a mark far out, and the centre too.", "The U lowers the filled states of the shell that it acts on and raises the empty ones, so these figures depend on its size.", "In reality the 5f states of Cm are much changed by spin–orbit coupling and by correlation, which are left out, so their figures are only a rough guide.", "The shares of the highest filled and the lowest empty state are means over any states that are degenerate with them. Those within 0.3 eV can differ, since a flatter band nearby can outweigh that state.", "The rest of the states lies in shells that aren't named, such as most elements' outer s, or in no orbital, as between the atoms. Most metals' empty p shells aren't projected on, so their neighbours' counts and shares take in part of that weight.", "The d shells of Y and Cm are wide enough to take in part of the neighbours' states, so their weight in the filled states can be too high.", "The remaining notes are on the crystal's structure and ground state.", "Nearly all the compounds of Cm from which the hull is built are copies of like elements' compounds, so a missing competing phase is likelier than usual.", "In our tests on ten oxides and oxychlorides of divalent Cu, the gap in r²SCAN with a U missed measured ones by 0.4 eV on average, and was from 1.0 too narrow to 0.4 too wide.", "With spin–orbit coupling a gap in r²SCAN+U is usually too narrow, so it needn't be nearer the real one than the gap without.", "r²SCAN+U can choose the wrong magnetic order, or give one to a crystal that really has none."], "caution": "The crystal's structure or ground state is in some doubt; see the notes after the results.", "structure": {"cell": {"a": 3.87, "c": 11.754}, "sites": [["Y", "1a", 0, 0, 0], ["Y", "1a", 0, 0, 0.298], ["Y", "1b", 0.5, 0.5, 0.4926], ["Cu", "1a", 0, 0, 0.6401], ["Cu", "1b", 0.5, 0.5, 0.148], ["Cm", "1b", 0.5, 0.5, 0.7964], ["O", "2c", 0.5, 0, 0.1475], ["O", "2c", 0.5, 0, 0.3945], ["O", "2c", 0.5, 0, 0.6395], ["O", "2c", 0.5, 0, 0.902]], "relaxed_in": "r²SCAN+U (U = 3 eV on Cu)", "starting_structure": "a guess, made by putting other elements into another crystal's structure, with its cell estimated from like compounds, by learned potentials and a fit to DFT's volumes"}, "values": {"filled_shells": {"Y 4d": {"electrons_per_atom": 1.2, "centre_eV": -3.5, "lower_mark_eV": -5.3, "upper_mark_eV": -2.0}, "Cu 3d": {"electrons_per_atom": 9.2, "centre_eV": -4.74, "lower_mark_eV": -6.4, "upper_mark_eV": -2.6}, "Cm 6d": {"electrons_per_atom": 1.2, "centre_eV": -3.61, "lower_mark_eV": -5.3, "upper_mark_eV": -1.9}, "Cm 5f": {"electrons_per_atom": 7.1, "centre_eV": -1.09, "lower_mark_eV": -2.6, "upper_mark_eV": -0.4}, "O 2p": {"electrons_per_atom": 5.0, "centre_eV": -3.07, "lower_mark_eV": -5.6, "upper_mark_eV": -1.5}}, "shares_within_0.3_eV_of_the_valence_band_top_percent": {"Cm 5f": 64, "O 2p": 31, "Cm 6d": 2, "Y 4d": 1, "Cu 3d": 1, "the rest": 2}, "shares_within_0.3_eV_of_the_conduction_band_bottom_percent": {"Cu 3d": 65, "O 2p": 17, "Cm 5f": 1, "Y 4d": 1, "the rest": 16}, "shares_of_the_highest_filled_state_percent": {"Cm 5f": 58, "O 2p": 38, "Cm 6d": 3, "the rest": 1}, "shares_of_the_lowest_empty_state_percent": {"Cu 3d": 67, "O 2p": 12, "Cm 5f": 2, "Y 4d": 1, "the rest": 18}}, "ground_state": {"method": "r²SCAN+U", "program": "our DFT code", "energy_above_hull_meV_per_atom": 30, "magnetic_order": "antiferromagnetic"}, "notes_on_the_results": {"notes": ["The remaining notes are on the crystal's structure and ground state.", "The electrons with a U may settle in several states, and this is the lowest that a search found in this cell."]}, "run_times": {"this_property": ["Our DFT code, r²SCAN+U single point with density of states (28 atoms, 108 k-points, 500-point k-mesh for the density of states, spin-polarised): 4.0 min on 16 vCPUs (Intel Xeon)."]}}